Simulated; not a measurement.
{"material": "amorphous B₀.₆Zn₀.₄O₀.₇₉N₀.₃₄ on Si", "family": "amorphous insulators on silicon, germanium and other cubic channels", "design": {"channel": "Si", "host": "B", "guest": "Zn", "share": 0.4, "nitrogen": 0.3}, "what": "one cell of amorphous B₀.₆Zn₀.₄O₀.₇₉N₀.₃₄", "formula": "Zn27B41N23O54", "method": "Quenched from the melt with the learned potential PET-MAD, which also gave the vibrations, and relaxed with its cell in r²SCAN (our DFT code). The gap with vibrations is from one snapshot, so its difference from the gap at rest is noisy. A gap is at Γ. It passes over one filled level for every 20 anions, and up to as many empty ones that are spread over fewer than ten atoms. The optical permittivity is from r²SCAN in VASP.", "check_against_measurements": {"summary": "This method failed its check, against internal photoemission from one group on 12 channels and photoemission from seven groups on silicon. Between channels, a change in the insulator's conduction edge over the channel's valence edge was 0.68 eV off (root mean square), where 0.5 was allowed and predicting no change gives 0.70. A change of insulator was 0.69 eV off for electrons, against 0.64, and 0.87 for holes, against 0.92. Without silica, both were about twice as far off as predicting no change. Against internal photoemission, the conduction edges of insulators other than silica lay 0.5 eV too low on silicon, on average, and 0.5 eV too high on germanium. Barriers for holes were 0.7 eV too high on average, and Al₂O₃'s and HfO₂'s on silicon 0.9 to 2.3 eV too high. Nine of the alloy channels weren't compared, SiGe among them. The channel's gap, which the barrier for electrons subtracts, is unchecked, as are the density, the permittivity and the bonds.", "properties": {}}, "caveats": ["By our own rule, a cell is partly crystallised if its cations' strongest Bragg peak is over half a perfect crystal's. Glassy ones have 0.15 to 0.4 of it, and some lie between.", "The hybrid's gaps of these glasses can miss those of real films by about 2 eV either way. Silica's is 9.9 eV against a measured 8.9 (Afanas'ev and Stesmans, 2000)."], "quench_ps": 15.6, "partly_crystallised": false, "density_g_cm3": 3.424, "optical_permittivity_zz": 3.176, "gap_ev": {"r2scan": 3.201, "hse06": 4.283, "dielectric_dependent_pbe0": 5.598, "dielectric_dependent_pbe0_with_vibrations": 5.281}, "cations": {"B": {"anions_around": 2.951, "median_bond_angstrom": 1.392}, "Zn": {"anions_around": 3.741, "median_bond_angstrom": 1.995}}, "largest_force_left_ev_angstrom": 0.046, "structure_from_learned_potential": {"lattice_angstrom": [[11.899, 0.0, 0.0], [0.0, 11.899, 0.0], [0.0, 0.0, 11.899]], "sites_fractional": [["O", 0.8437, 0.3841, 0.8814], ["O", 0.3641, 0.4064, 0.7913], ["O", 0.5458, 0.4684, 0.2989], ["Zn", 0.8015, 0.2271, 0.2546], ["N", 0.5528, 0.306, 0.1031], ["N", 0.4607, 0.6139, 0.4941], ["B", 0.742, 0.5027, 0.5819], ["B", 0.9603, 0.0201, 0.261], ["O", 0.995, 0.4938, 0.799], ["B", 0.3413, 0.0296, 0.8119], ["B", 0.7536, 0.9983, 0.3467], ["Zn", 0.9265, 0.7462, 0.2403], ["B", 0.1301, 0.4076, 0.5312], ["Zn", 0.4555, 0.975, 0.4921], ["B", 0.6686, 0.3445, 0.1105], ["B", 0.1038, 0.8763, 0.2994], ["Zn", 0.5321, 0.291, 0.2744], ["O", 0.766, 0.66, 0.0647], ["B", 0.3652, 0.5115, 0.8547], ["B", 0.3221, 0.33, 0.2531], ["N", 0.6724, 0.2614, 0.3512], ["B", 0.5856, 0.5121, 0.2032], ["O", 0.4409, 0.1394, 0.1038], ["O", 0.3105, 0.9078, 0.5863], ["Zn", 0.401, 0.3803, 0.0655], ["B", 0.5423, 0.1882, 0.0769], ["B", 0.4532, 0.3402, 0.8185], ["B", 0.4077, 0.7111, 0.8115], ["O", 0.4979, 0.9529, 0.1461], ["Zn", 0.598, 0.5504, 0.7717], ["B", 0.071, 0.1256, 0.2001], ["N", 0.6511, 0.6373, 0.896], ["O", 0.2669, 0.2602, 0.0034], ["O", 0.9862, 0.9018, 0.2779], ["O", 0.9569, 0.6706, 0.6065], ["B", 0.8041, 0.6087, 0.4097], ["Zn", 0.6448, 0.4059, 0.425], ["O", 0.6764, 0.0637, 0.3981], ["Zn", 0.9891, 0.6481, 0.764], ["N", 0.1388, 0.8456, 0.4073], ["O", 0.293, 0.4101, 0.1905], ["O", 0.681, 0.456, 0.1489], ["O", 0.1433, 0.2914, 0.5343], ["O", 0.4514, 0.0366, 0.7704], ["N", 0.7652, 0.2721, 0.0949], ["O", 0.9367, 0.3179, 0.2887], ["B", 0.8586, 0.7232, 0.578], ["O", 0.7055, 0.1967, 0.5427], ["Zn", 0.7394, 0.0467, 0.8472], ["O", 0.9467, 0.2416, 0.5433], ["B", 0.5291, 0.9782, 0.8351], ["O", 0.8095, 0.7997, 0.6488], ["O", 0.2156, 0.7039, 0.99], ["B", 0.9656, 0.3973, 0.2236], ["B", 0.2266, 0.7594, 0.405], ["O", 0.8535, 0.5851, 0.8994], ["O", 0.63, 0.1246, 0.0399], ["Zn", 0.904, 0.2779, 0.9883], ["B", 0.898, 0.4829, 0.8586], ["N", 0.1928, 0.4832, 0.6044], ["O", 0.4332, 0.2499, 0.8885], ["O", 0.0613, 0.769, 0.8255], ["O", 0.7865, 0.0209, 0.5999], ["B", 0.2721, 0.8026, 0.21], ["B", 0.6846, 0.1747, 0.4315], ["O", 0.8444, 0.0508, 0.2919], ["Zn", 0.8268, 0.5427, 0.1571], ["B", 0.3283, 0.207, 0.9202], ["O", 0.8225, 0.6295, 0.2979], ["B", 0.0368, 0.5753, 0.097], ["N", 0.5232, 0.3668, 0.5452], ["N", 0.3746, 0.253, 0.3138], ["O", 0.244, 0.5439, 0.8674], ["B", 0.0576, 0.8823, 0.8175], ["N", 0.5732, 0.8644, 0.4962], ["N", 0.39, 0.1095, 0.4593], ["B", 0.0859, 0.2206, 0.8454], ["Zn", 0.1622, 0.4374, 0.7563], ["N", 0.0113, 0.6876, 0.1199], ["B", 0.0554, 0.2188, 0.5553], ["B", 0.5547, 0.5859, 0.5482], ["O", 0.9897, 0.0631, 0.1424], ["B", 0.1562, 0.2279, 0.0413], ["O", 0.1097, 0.5384, 0.0119], ["B", 0.4341, 0.0442, 0.1699], ["N", 0.9768, 0.48, 0.1517], ["O", 0.1521, 0.2854, 0.7879], ["N", 0.8203, 0.1162, 0.9632], ["O", 0.5428, 0.6066, 0.1564], ["Zn", 0.4341, 0.2456, 0.5109], ["O", 0.496, 0.9699, 0.9463], ["N", 0.4005, 0.7831, 0.7167], ["O", 0.051, 0.093, 0.3088], ["O", 0.7921, 0.4313, 0.6522], ["B", 0.5415, 0.9241, 0.0425], ["Zn", 0.9027, 0.3837, 0.4858], ["B", 0.0596, 0.0664, 0.7014], ["O", 0.6252, 0.8471, 0.0393], ["N", 0.0624, 0.2228, 0.9682], ["O", 0.4261, 0.5951, 0.7834], ["O", 0.811, 0.7042, 0.4753], ["Zn", 0.665, 0.8998, 0.6291], ["B", 0.5454, 0.3657, 0.6531], ["O", 0.4201, 0.497, 0.9611], ["N", 0.6346, 0.934, 0.7917], ["Zn", 0.6493, 0.7437, 0.1621], ["B", 0.7556, 0.6251, 0.9544], ["B", 0.1912, 0.595, 0.9567], ["Zn", 0.3226, 0.5553, 0.5536], ["O", 0.5901, 0.7572, 0.3157], ["O", 0.3715, 0.0464, 0.2655], ["O", 0.17, 0.8634, 0.2034], ["Zn", 0.9749, 0.0659, 0.9729], ["Zn", 0.0913, 0.605, 0.5384], ["Zn", 0.7405, 0.3256, 0.7643], ["Zn", 0.065, 0.7954, 0.0165], ["O", 0.7312, 0.8859, 0.3457], ["O", 0.0314, 0.1269, 0.7951], ["Zn", 0.515, 0.6286, 0.9938], ["O", 0.0517, 0.9318, 0.9233], ["Zn", 0.4628, 0.7639, 0.5706], ["N", 0.0525, 0.9427, 0.7059], ["Zn", 0.643, 0.7963, 0.8748], ["Zn", 0.1474, 0.9197, 0.5524], ["O", 0.3371, 0.796, 0.1132], ["B", 0.3729, 0.1325, 0.3459], ["B", 0.7536, 0.1291, 0.624], ["Zn", 0.4454, 0.6755, 0.3333], ["N", 0.5647, 0.3657, 0.7667], ["O", 0.2786, 0.94, 0.7811], ["B", 0.3302, 0.8756, 0.6953], ["O", 0.0877, 0.1095, 0.5985], ["B", 0.3241, 0.7508, 0.0078], ["O", 0.048, 0.4576, 0.4651], ["B", 0.6296, 0.8363, 0.3894], ["N", 0.7792, 0.5006, 0.4623], ["B", 0.7405, 0.1664, 0.0335], ["O", 0.7545, 0.1682, 0.7311], ["N", 0.3039, 0.7488, 0.3113], ["N", 0.4094, 0.7405, 0.9281], ["O", 0.2265, 0.6855, 0.4931], ["O", 0.2913, 0.1076, 0.8799], ["N", 0.6446, 0.571, 0.6138], ["O", 0.1488, 0.1975, 0.1543], ["Zn", 0.9035, 0.93, 0.6536]]}, "structure_after_r2scan": {"lattice_angstrom": [[11.5, 0.246, 0.572], [0.246, 12.277, 0.04], [0.572, 0.04, 11.694]], "sites_fractional": [["O", 0.8683, 0.37, 0.8498], ["O", 0.3623, 0.4146, 0.8081], ["O", 0.5326, 0.4653, 0.2969], ["Zn", 0.802, 0.2353, 0.2495], ["N", 0.5434, 0.3063, 0.1015], ["N", 0.4763, 0.626, 0.4844], ["B", 0.7497, 0.505, 0.568], ["B", 0.9668, 0.0291, 0.2755], ["O", 0.0274, 0.4838, 0.7682], ["B", 0.3445, 0.0238, 0.8207], ["B", 0.75, 0.0101, 0.3483], ["Zn", 0.8918, 0.7785, 0.2864], ["B", 0.149, 0.3715, 0.5227], ["Zn", 0.4567, 0.0012, 0.512], ["B", 0.6614, 0.3426, 0.1017], ["B", 0.0981, 0.872, 0.3225], ["Zn", 0.5164, 0.2996, 0.2873], ["O", 0.7832, 0.65, 0.0403], ["B", 0.3622, 0.5221, 0.8647], ["B", 0.2986, 0.3274, 0.2672], ["N", 0.6618, 0.2642, 0.3524], ["B", 0.5795, 0.5118, 0.2011], ["O", 0.4331, 0.1436, 0.1292], ["O", 0.3014, 0.9055, 0.5912], ["Zn", 0.3903, 0.3832, 0.0682], ["B", 0.536, 0.1897, 0.0906], ["B", 0.4584, 0.345, 0.814], ["B", 0.4078, 0.71, 0.8084], ["O", 0.4958, 0.9591, 0.1633], ["Zn", 0.6039, 0.5482, 0.7683], ["B", 0.0784, 0.1277, 0.2032], ["N", 0.6566, 0.6316, 0.8884], ["O", 0.275, 0.2675, 0.9974], ["O", 0.9849, 0.9193, 0.3142], ["O", 0.9485, 0.6486, 0.5963], ["B", 0.7938, 0.5996, 0.3832], ["Zn", 0.6406, 0.4087, 0.4228], ["O", 0.6575, 0.0705, 0.3958], ["Zn", 0.9926, 0.6429, 0.7552], ["N", 0.1236, 0.8187, 0.425], ["O", 0.27, 0.4023, 0.1992], ["O", 0.6726, 0.4533, 0.1307], ["O", 0.1363, 0.2598, 0.5268], ["O", 0.4599, 0.018, 0.7732], ["N", 0.7644, 0.2702, 0.0869], ["O", 0.9374, 0.3236, 0.2815], ["B", 0.8687, 0.7147, 0.548], ["O", 0.6878, 0.1937, 0.5451], ["Zn", 0.7515, 0.0402, 0.8444], ["O", 0.93, 0.2315, 0.5325], ["B", 0.5395, 0.9727, 0.8429], ["O", 0.8169, 0.8036, 0.6], ["O", 0.215, 0.7226, 0.999], ["B", 0.967, 0.4129, 0.2321], ["B", 0.2214, 0.7378, 0.4091], ["O", 0.8641, 0.5661, 0.8653], ["O", 0.6308, 0.124, 0.0552], ["Zn", 0.9067, 0.269, 0.969], ["B", 0.9207, 0.4663, 0.8267], ["N", 0.249, 0.4129, 0.5716], ["O", 0.4424, 0.2437, 0.8619], ["O", 0.0496, 0.7621, 0.8196], ["O", 0.7853, 0.0224, 0.582], ["B", 0.2762, 0.805, 0.2172], ["B", 0.6661, 0.1781, 0.4332], ["O", 0.8441, 0.0649, 0.2955], ["Zn", 0.8184, 0.5373, 0.1452], ["B", 0.3379, 0.2062, 0.9121], ["O", 0.759, 0.6238, 0.2792], ["B", 0.0212, 0.6092, 0.1269], ["N", 0.5092, 0.3875, 0.545], ["N", 0.3539, 0.2617, 0.3352], ["O", 0.2395, 0.5605, 0.8769], ["B", 0.0442, 0.8714, 0.8223], ["N", 0.5664, 0.8773, 0.4984], ["N", 0.3947, 0.1409, 0.4961], ["B", 0.1106, 0.2076, 0.84], ["Zn", 0.1922, 0.4139, 0.7404], ["N", 0.9906, 0.7162, 0.1618], ["B", 0.0388, 0.1987, 0.5462], ["B", 0.5675, 0.6016, 0.5425], ["O", 0.011, 0.0553, 0.1485], ["B", 0.1619, 0.2314, 0.0386], ["O", 0.0854, 0.5801, 0.0218], ["B", 0.435, 0.0516, 0.1989], ["N", 0.9764, 0.5091, 0.1853], ["O", 0.1878, 0.2633, 0.7772], ["N", 0.8278, 0.112, 0.9572], ["O", 0.5447, 0.6136, 0.1657], ["Zn", 0.3662, 0.2874, 0.5466], ["O", 0.5017, 0.9751, 0.9591], ["N", 0.3855, 0.7779, 0.7153], ["O", 0.0497, 0.1054, 0.3162], ["O", 0.7994, 0.4306, 0.635], ["B", 0.5428, 0.9265, 0.0555], ["Zn", 0.9063, 0.3754, 0.4773], ["B", 0.0544, 0.0558, 0.7025], ["O", 0.6257, 0.8442, 0.0445], ["N", 0.0735, 0.2191, 0.9643], ["O", 0.4299, 0.5963, 0.7847], ["O", 0.8453, 0.6903, 0.4332], ["Zn", 0.6614, 0.9035, 0.6238], ["B", 0.5467, 0.3803, 0.646], ["O", 0.4131, 0.5067, 0.9724], ["N", 0.6508, 0.9266, 0.7936], ["Zn", 0.6681, 0.7369, 0.1581], ["B", 0.7655, 0.6143, 0.933], ["B", 0.1819, 0.6205, 0.9638], ["Zn", 0.3483, 0.5296, 0.5244], ["O", 0.5912, 0.7847, 0.3087], ["O", 0.3838, 0.0579, 0.3086], ["O", 0.1722, 0.8697, 0.2219], ["Zn", 0.9871, 0.064, 0.9787], ["Zn", 0.0833, 0.5835, 0.5091], ["Zn", 0.7497, 0.3181, 0.7458], ["Zn", 0.055, 0.8114, 0.0481], ["O", 0.7411, 0.898, 0.3453], ["O", 0.0534, 0.1187, 0.7974], ["Zn", 0.5138, 0.6268, 0.9995], ["O", 0.0414, 0.9184, 0.9304], ["Zn", 0.4498, 0.7725, 0.5578], ["N", 0.0379, 0.9381, 0.7144], ["Zn", 0.6352, 0.7893, 0.8801], ["Zn", 0.1395, 0.8947, 0.5645], ["O", 0.3445, 0.8043, 0.1133], ["B", 0.3718, 0.1506, 0.3827], ["B", 0.75, 0.1266, 0.6155], ["Zn", 0.4602, 0.6829, 0.3233], ["N", 0.5733, 0.3762, 0.7592], ["O", 0.2731, 0.9465, 0.7913], ["B", 0.3202, 0.8753, 0.703], ["O", 0.0608, 0.0919, 0.5914], ["B", 0.3291, 0.761, 0.0089], ["O", 0.0642, 0.4365, 0.4757], ["B", 0.627, 0.8526, 0.3865], ["N", 0.7834, 0.497, 0.4437], ["B", 0.7425, 0.1635, 0.0337], ["O", 0.7593, 0.1615, 0.7248], ["N", 0.3061, 0.7419, 0.3117], ["N", 0.4208, 0.745, 0.923], ["O", 0.2244, 0.6538, 0.4896], ["O", 0.3015, 0.1041, 0.8952], ["N", 0.6561, 0.5833, 0.6075], ["O", 0.151, 0.2024, 0.1533], ["Zn", 0.902, 0.9278, 0.6339]]}, "run_times": ["r²SCAN and HSE06 on the channel's crystal in our DFT code (8 atoms): 26 s on 16 vCPUs (Intel Xeon).", "melt, quench and vibrations of the glass with PET-MAD, 6 runs (145 atoms): 1,490 to 4,319 s each on 4 vCPUs (AMD EPYC, Intel Xeon).", "r²SCAN relaxation of the glass in our DFT code, 6 runs (145 atoms): 373 to 1,605 s each on 16 vCPUs (AMD EPYC, Intel Xeon).", "levels of the glass in our DFT code, once with HSE06 and twice with dielectric-dependent PBE0, 6 runs (145 atoms): 395 to 650 s each on 16 vCPUs (AMD EPYC, Intel Xeon).", "melt and quench of the insulator on the channel with PET-MAD, 10 runs (262 atoms): 1,441 to 2,461 s each on 16 vCPUs (AMD EPYC).", "r²SCAN relaxation of the stack in our DFT code, 10 runs (262 atoms): 162 to 548 s each on 16 vCPUs (AMD EPYC, Intel Xeon)."]}